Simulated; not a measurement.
{"title": "HF replacing SH on (*Ge)₂(*GeH)Ge(SH), on Ge(100)-(2×1), with one SH and one H on each dimer, and every SH on the same side of the row, at site 2", "sort": "exchange of an end group", "process": "chemical etching, by neutral molecules or atoms in a vacuum, with no ions, light or solvent", "equation": "(*Ge)₂(*GeH)Ge(SH) + HF(g) → (*Ge)₂(*GeH)GeF + H₂S(g)", "notation": "A star marks an atom that is bound to the rest of the solid, a dot a dangling bond, and (g) one molecule or atom in the gas.", "surface": "Ge(100)-(2×1), with one SH and one H on each dimer, and every SH on the same side of the row.", "molecules": ["HF, hydrogen fluoride"], "series": [{"series": "A molecule breaks one of a surface atom's bonds (the proton's relay: none; the surface: Ge(100)-(2×1), with one SH and one H on each dimer, and every SH on the same side of the row; the site: 2; the bond: to SH; the atom's end groups: (SH); the atom's bonds to the solid: 3)", "what_changes": "the etchant", "here": "HF"}, {"series": "A molecule breaks one of a surface atom's bonds (the etchant: HF; the surface: Ge(100)-(2×1), with one SH and one H on each dimer, and every SH on the same side of the row; the site: 2; the bond: to SH; the atom's end groups: (SH); the atom's bonds to the solid: 3)", "what_changes": "the proton's relay", "here": "none"}, {"series": "A molecule breaks one of a surface atom's bonds (the etchant: HF; the proton's relay: none; the atom's end groups: (SH); the atom's bonds to the solid: 3; the kind of bond: an end group's)", "what_changes": "the surface and its site", "here": "Ge(100)-(2×1), with one SH and one H on each dimer, and every SH on the same side of the row; site 2; (*Ge)₂(*GeH)Ge(SH); bond to SH"}], "method": {"slab": "The slab was cut from the bulk crystal, with 7 atomic layers and an H-capped back. The lowest 2 layers and their H are held. The best arrangements from annealing with the learned potential PET-MAD-S were at most 0.01 eV lower in DFT. For this record DFT relaxed all but the 32 held atoms of the slab's 84 (Ge₅₆H₂₄S₄), in a periodic cell of 11.31 by 11.31 Å at 90° (1.28 nm²) that is 27.5 Å high. The cell's sides and the held atoms' places were set beforehand, with our DFT code, another plane-wave PAW code.", "dft": "Plane-wave PAW DFT in VASP 6.6.1, with a cutoff of 500 eV, a 2×2 mesh of k-points shifted from Γ by 0.5 and 0.5 of a step, Gaussian smearing of 0.01 eV and a dipole correction. Each gas is one molecule in a box, at the same cutoff. The PAW datasets are VASP's F_GW_new, Ge_GW, Ge_d, H_GW and S_h, whose projectors are applied in real space on slabs. Of an element's two, the one with the d shell as valence is for its atoms in the bonds that the search named, those that leave, those bound to N, O or F before the step, and a gas's. Structures were converged on r²SCAN+rVV10's own forces, to 0.045 eV/Å unless a doubt says otherwise, by our optimiser, in which a learned potential only chooses the next point. Each energy is then a single point from a fresh start, with its total moment held at a whole number. Where a closed shell on a slab had orbitals that polarise easily, or a narrow gap, a start with opposed moments was tried too, and a triplet if that won, if the gap was narrow or, in r²SCAN+rVV10, if one atom had filled and empty levels close together. A molecule with a small gap was tried at other total moments. Other methods began from r²SCAN+rVV10's moments, and on a slab kept an open shell's total. The lowest state is given, and that search can miss a lower one. The values in HSE06-D3(BJ), rev-vdW-DF2 and RPBE are such single points on r²SCAN+rVV10's structures, and not those methods' own minima or saddles. RPBE has no dispersion term, so can put a state that dispersion binds, as it does a large adsorbed molecule, far too high. Short launches in RPBE start each run, seed its spins, and print the charges of r²SCAN+rVV10's orbitals, which they then hold still. Their energies and forces, of which VASP can warn, aren't used. HSE06's exact exchange is on VASP's coarser grid (PRECFOCK = Fast), which by an estimate puts about 1% of such cases off by 0.02 to 0.05 eV, or over 10% of a small value.", "search": "Paths were searched with the potential PET-MAD (PET-MAD-S 1.6, learned from r²SCAN without spin), with D3(BJ) added. From 1 choice of reacting atoms it relaxed 112 poses with the bonds half made, tried to climb from 16 of them to saddles, and drove the bonds from 10 other starts, and found 25 paths, repeats included. 6 of the lowest paths were then tried in DFT. The record gives one that runs downhill from the gas if there is one, and otherwise the lowest, preferring those without side reactions. Each saddle has a negative curvature in DFT, and was followed down on both sides. A lower path, or another reaction altogether, may exist. Any barrier between the gas and the path's start wasn't searched for in DFT. Beside those counts, a second search from 40 new starts, with another learned potential, offered DFT two further paths. The path that is given came from it. The lowest product was also sought by a second search, from new starts.", "clusters": "A value “on a cluster” is the slab's in HSE06-D3(BJ), plus the named method's less HSE06-D3(BJ)'s on H11FGe4S, which is cut from each structure around the reacting atoms, with H on its 8 cut bonds. A gas is its own cluster. Those runs are PySCF's, all-electron and scalar-relativistic (X2C), with density fitting and no counterpoise correction. The functionals are in x2c-TZVPPall with added diffuse functions, and the VV10 and rVV10 terms are evaluated on densities that were converged without them. CCSD(T) is on restricted Hartree–Fock orbitals in x2c-TZVPPall, with a frozen core, and without the empty natural orbitals that MP2 and HSE06 hardly fill. MP2 adds those orbitals and the step to x2c-QZVPPall with diffuse functions, without extrapolating. Whatever the cluster leaves out, such as most of a molecule's binding by dispersion, stays the hybrid's. As a test of the cut, the change from r²SCAN+rVV10 to HSE06-D3(BJ) in the barrier differs by 0.00 eV between cluster and slab, or 0% of that value. In six steps of deposition, ωB97M-V's values on a cluster lay a mean 0.07 eV (6%) from its values on the whole slab in our DFT code, mostly binding more, and 0.19 eV (25%) for one adsorption.", "zero_point_terms": "They are harmonic, from the vibrations of 9 atoms at and around the reacting bonds, with all the others held. DFT's are from central differences of 0.03 Å, which soften the turning of an X–H, so that a free H₂'s or HF's reads up to about 200i cm⁻¹. "}, "known_errors": ["Where 17 saddles from the same search were set against experiments, mostly for small molecules on silicon and metals, r²SCAN+rVV10's energy from the gas was off by 0.38 eV on average (70% of their mean size), and too low in 16. Against seven measured activation energies of eliminations from silanes, halodisilanes and germanes in the gas, r²SCAN+rVV10 with zero-point terms was off by 0.18 eV on average (8%), and missed our mark on the changes between like reactions (0.28 eV off, or about 100% of their mean size). On those molecules ωB97M-V (7%) and CCSD(T) (5%) met our marks. The highest step of one atom's removal didn't predict the measured activation energies of eight whole etches of Si and SiO₂, and missed our mark. Three of those, all by halogens or their atoms, had a stage for which no path to a stable product was found, and the other five were off by 0.8 eV on average (about 80%). These checks, and any counts of repeated searches, are from calculations in our DFT code, another code. The quickest 26 of 28 steps that were searched afresh in both codes had the same sort of outcome, though in one a search found only a part of the path. Their r²SCAN+rVV10 barriers and other energies differed by a mean 0.018 eV (under 2%), and by at most 0.05 eV but for two reaction energies (0.13 and 0.28 eV), whose searches probably found different products. The other 2 weren't compared.", "In a random 44 steps with a whole barrier, a harder search from another seed moved that by a mean 0.04 eV (3%), and lowered no highest saddle by over 0.05 eV, but in two it found only a barrier 0.3 or 0.5 eV (5 or 48%) higher. Of eight with a partial or stray path, it lowered one by 1.05 eV (75% of those barriers' mean). Of 11 with no barrier, it gave a saddle in one. ", "Energies are electronic ones, extrapolated to no smearing, with no zero-point, thermal or entropy terms and no spin–orbit coupling. They hold for this slab and coverage, and the slab's size wasn't varied for this case."], "reacting_bonds": {"mechanism_searched": "The reacting Ge atom gains F, and the S atom from which it parts gains H.", "site_and_mechanism": "directly", "bonds_to_form": ["Ge49–F85", "S73–H86"], "bonds_to_break": ["F85–H86", "Ge49–S73"]}, "outcome": "One saddle was found on the path.", "values": [{"quantity": "barrier", "definition": "The energy of the saddle less that of the path's start.", "eV": {"r²SCAN+rVV10": 1.17, "CCSD(T) on a cluster": 1.47, "HSE06-D3(BJ)": 1.34, "rev-vdW-DF2": 1.03, "RPBE": 1.2, "ωB97M-V on a cluster": 1.33}, "agreement": "The slab's 3 methods with dispersion span 0.31 eV, or 26% of r²SCAN+rVV10's value.", "zero_point_term_to_add_eV": {"r²SCAN+rVV10": -0.09}}, {"quantity": "saddle's energy from the gas", "definition": "The energy of the saddle less that of the reactants apart. It's negative where the saddle lies below the gas's level.", "eV": {"r²SCAN+rVV10": 0.66, "CCSD(T) on a cluster": 1.11, "HSE06-D3(BJ)": 0.9, "rev-vdW-DF2": 0.58, "RPBE": 1.03, "ωB97M-V on a cluster": 0.92}, "agreement": "The slab's 3 methods with dispersion agree on the sign, and span 0.32 eV, or 48% of r²SCAN+rVV10's value. RPBE, without dispersion, has the same sign as r²SCAN+rVV10.", "zero_point_term_to_add_eV": {"r²SCAN+rVV10": -0.02}}, {"quantity": "reverse barrier", "definition": "The energy of the saddle less that of the path's end.", "eV": {"r²SCAN+rVV10": 0.79, "CCSD(T) on a cluster": 1.13, "HSE06-D3(BJ)": 0.88, "rev-vdW-DF2": 0.65, "RPBE": 0.73, "ωB97M-V on a cluster": 1.04}, "agreement": "The slab's 3 methods with dispersion span 0.23 eV, or 29% of r²SCAN+rVV10's value.", "zero_point_term_to_add_eV": {"r²SCAN+rVV10": -0.04}}, {"quantity": "adsorption energy", "definition": "The energy of the path's start less that of the reactants apart. It's negative where the gas binds, before it reacts. Only places near the reacting sites were searched.", "eV": {"r²SCAN+rVV10": -0.51, "CCSD(T) on a cluster": -0.36, "HSE06-D3(BJ)": -0.44, "rev-vdW-DF2": -0.45, "RPBE": -0.17, "ωB97M-V on a cluster": -0.41}, "agreement": "The slab's 3 methods with dispersion agree on the sign, and span 0.07 eV, or 14% of r²SCAN+rVV10's value. RPBE, without dispersion, has the same sign as r²SCAN+rVV10.", "zero_point_term_to_add_eV": {"r²SCAN+rVV10": 0.07}}, {"quantity": "reaction energy", "definition": "The energy of the products apart less that of the reactants apart. It's negative where the step releases energy. The surface after was relaxed from this path's end, and may not be in its lowest form.", "eV": {"r²SCAN+rVV10": 0.14, "CCSD(T) on a cluster": 0.26, "HSE06-D3(BJ)": 0.32, "rev-vdW-DF2": 0.19, "RPBE": -0.02, "ωB97M-V on a cluster": 0.19}, "agreement": "The slab's 3 methods with dispersion agree on the sign, and span 0.18 eV, or 129% of r²SCAN+rVV10's value.", "zero_point_term_to_add_eV": {"r²SCAN+rVV10": -0.04}}, {"quantity": "reaction energy before anything leaves", "definition": "The energy of the path's end less that of the reactants apart.", "eV": {"r²SCAN+rVV10": -0.14, "CCSD(T) on a cluster": -0.02, "HSE06-D3(BJ)": 0.01, "rev-vdW-DF2": -0.07, "RPBE": 0.3, "ωB97M-V on a cluster": -0.12}, "agreement": "The slab's 3 methods with dispersion lie on both sides of zero, and span 0.15 eV, or 107% of r²SCAN+rVV10's value. RPBE, without dispersion, has the opposite sign to r²SCAN+rVV10.", "zero_point_term_to_add_eV": {"r²SCAN+rVV10": 0.02}}, {"quantity": "desorption energy of what leaves", "definition": "The energy of the products apart less that of the path's end. It includes the surface's relaxation afterwards, and no barrier to it was searched for.", "eV": {"r²SCAN+rVV10": 0.28, "CCSD(T) on a cluster": 0.28, "HSE06-D3(BJ)": 0.31, "rev-vdW-DF2": 0.26, "RPBE": -0.33, "ωB97M-V on a cluster": 0.3}, "agreement": "The slab's 3 methods with dispersion agree on the sign, and span 0.05 eV, or 18% of r²SCAN+rVV10's value. RPBE, without dispersion, has the opposite sign to r²SCAN+rVV10.", "zero_point_term_to_add_eV": {"r²SCAN+rVV10": -0.06}}], "rate_constants": {"about": "log₁₀ of rates in s⁻¹ over one saddle at one site, by harmonic transition-state theory. Each takes its method's energies, and r²SCAN+rVV10's quantum vibrations of the atoms that the zero-point terms cover, with those under 50 cm⁻¹ raised to that. The spread is that of the methods with dispersion. It isn't the whole error, since tunnelling, other paths, anharmonic motion and the other atoms' entropy are left out. None is given where a barrier is too low for the theory, or from a molecule that the method binds by under 3kT. They haven't been checked against measurements, and aren't rates of growth or etching.", "tables": [{"of": "From the gas over the saddle. It's for a free site and an ideal gas at 1 Torr, and holds while adsorbed molecules mostly desorb again. None is given where they would mostly fill the site.", "rates": [{"celsius": 25, "log10_per_second": {"r²SCAN+rVV10": -7.7, "CCSD(T) on a cluster": -15.4, "HSE06-D3(BJ)": -11.8, "rev-vdW-DF2": -6.4, "RPBE": -14.0, "ωB97M-V on a cluster": -12.2}, "spread_in_decades": 9.0}, {"celsius": 250, "log10_per_second": {"r²SCAN+rVV10": -3.2, "CCSD(T) on a cluster": -7.5, "HSE06-D3(BJ)": -5.5, "rev-vdW-DF2": -2.5, "RPBE": -6.8, "ωB97M-V on a cluster": -5.7}, "spread_in_decades": 5.0}, {"celsius": 600, "log10_per_second": {"r²SCAN+rVV10": -0.7, "CCSD(T) on a cluster": -3.3, "HSE06-D3(BJ)": -2.1, "rev-vdW-DF2": -0.3, "RPBE": -2.8, "ωB97M-V on a cluster": -2.2}, "spread_in_decades": 3.0}]}, {"of": "From the path's start over the saddle. The molecule can desorb instead, so this doesn't rank gases by how readily they react.", "rates": [{"celsius": 25, "log10_per_second": {"r²SCAN+rVV10": -5.9, "CCSD(T) on a cluster": -11.1, "HSE06-D3(BJ)": -8.8, "rev-vdW-DF2": -3.6, "RPBE": -6.5, "ωB97M-V on a cluster": -8.7}, "spread_in_decades": 7.5}, {"celsius": 250, "log10_per_second": {"r²SCAN+rVV10": 2.0, "CCSD(T) on a cluster": -0.9, "HSE06-D3(BJ)": 0.3, "rev-vdW-DF2": 3.3, "RPBE": null, "ωB97M-V on a cluster": 0.4}, "spread_in_decades": 4.2}, {"celsius": 600, "log10_per_second": {"r²SCAN+rVV10": 6.2, "CCSD(T) on a cluster": 4.5, "HSE06-D3(BJ)": 5.2, "rev-vdW-DF2": 7.0, "RPBE": null, "ωB97M-V on a cluster": 5.3}, "spread_in_decades": 2.5}]}, {"of": "Backwards from the path's end over the saddle. The molecule can desorb instead, so this doesn't rank gases by how readily they react.", "rates": [{"celsius": 25, "log10_per_second": {"r²SCAN+rVV10": -0.7, "CCSD(T) on a cluster": -6.4, "HSE06-D3(BJ)": -2.3, "rev-vdW-DF2": 1.7, "RPBE": null, "ωB97M-V on a cluster": -4.9}, "spread_in_decades": 8.1}, {"celsius": 250, "log10_per_second": {"r²SCAN+rVV10": 4.7, "CCSD(T) on a cluster": 1.5, "HSE06-D3(BJ)": 3.8, "rev-vdW-DF2": 6.1, "RPBE": null, "ωB97M-V on a cluster": 2.3}, "spread_in_decades": 4.6}, {"celsius": 600, "log10_per_second": {"r²SCAN+rVV10": null, "CCSD(T) on a cluster": null, "HSE06-D3(BJ)": 7.1, "rev-vdW-DF2": null, "RPBE": null, "ωB97M-V on a cluster": 6.2}}]}]}, "notes": ["A separate search over sites and conformers found no product of this equation alone that lies more than 0.05 eV below this path's."], "states": {"about": "All of these are r²SCAN+rVV10's, unless a key names another method. An atom's number is its place in the cell, and a bonded neighbour is any atom within about 1.3 times the sum of the covalent radii, which at a saddle can be a mere contact. Energies count from the surface before the step, with any arriving gas far away. An imaginary wavenumber is from DFT's curvature along a direction that the optimiser's model gave, so its size is roughly a lower limit. Stiff vibrations are the harmonic ones above 1300 cm⁻¹, of the atoms around the reacting bonds alone. A slab's gap and edges are those of the whole thin slab at its k-points, surface states and underside included, so they aren't the material's own. Those points omit Γ, so they can overstate even the slab's gap, and serve only to compare states. Where a molecule has no bound empty level, its LUMO is a state of its box. The dipole is the whole cell's, and is positive where its positive end is on top. Bader's charges are left out where their basins were doubtful, and on a slab with covalent bonds between like atoms, where their signs can mislead. Hirshfeld's are on another scale, and are usually several times smaller. ", "in_order": [{"state": "the surface before the step", "is": "a minimum", "lengths_Å": {"Ge49–S73": 2.27}, "stiff_vibrations_per_cm": [2094, 2643], "bonded_neighbours_Å": {"Ge49": "S73 2.27, Ge42 2.45, Ge41 2.46, Ge52 2.51", "S73": "H74 1.34, Ge49 2.27"}, "hirshfeld_charges_e": {"Ge49": 0.07, "S73": -0.09}, "gap_eV": {"r²SCAN+rVV10": 1.37, "HSE06-D3(BJ)": 1.73}, "band_edges_from_the_vacuum_eV": {"r²SCAN+rVV10": {"highest_filled": -5.39, "lowest_empty": -4.02}, "HSE06-D3(BJ)": {"highest_filled": -5.61, "lowest_empty": -3.87}}, "dipole_e_Å": -0.38}, {"state": "the arriving gas", "is": "a molecule of HF", "lengths_Å": {"F85–H86": 0.92}, "stiff_vibrations_per_cm": [4055], "bonded_neighbours_Å": {"F85": "H86 0.92", "H86": "F85 0.92"}, "hirshfeld_charges_e": {"F85": -0.22, "H86": 0.22}, "homo_lumo_gap_eV": {"r²SCAN+rVV10": 9.72, "HSE06-D3(BJ)": 10.73}}, {"state": "the path's start", "is": "a minimum", "energy_eV": -0.51, "lengths_Å": {"Ge49–F85": 3.58, "S73–H86": 2.08, "F85–H86": 0.96, "Ge49–S73": 2.28}, "stiff_vibrations_per_cm": [2112, 2598, 3250], "bonded_neighbours_Å": {"Ge49": "S73 2.28, Ge41 2.45, Ge42 2.45, Ge52 2.52", "S73": "H74 1.35, Ge49 2.28", "F85": "H86 0.96", "H86": "F85 0.96"}, "hirshfeld_charges_e": {"Ge49": 0.08, "S73": -0.06, "F85": -0.19, "H86": 0.1}, "gap_eV": {"r²SCAN+rVV10": 1.39, "HSE06-D3(BJ)": 1.75}, "dipole_e_Å": -0.35}, {"state": "the saddle", "is": "a saddle", "energy_eV": 0.66, "lengths_Å": {"Ge49–F85": 2.15, "S73–H86": 1.41, "F85–H86": 1.54, "Ge49–S73": 2.55}, "angles_deg": {"H86–F85–Ge49": 82, "S73–Ge49–F85": 71, "F85–H86–S73": 136, "Ge49–S73–H86": 70}, "imaginary_wavenumber_per_cm": 332, "stiff_vibrations_per_cm": [2002, 2115, 2555], "bonded_neighbours_Å": {"Ge49": "F85 2.15, Ge42 2.45, Ge52 2.51, Ge41 2.52, S73 2.55", "S73": "H74 1.35, H86 1.41, Ge49 2.55", "F85": "Ge49 2.15", "H86": "S73 1.41"}, "hirshfeld_charges_e": {"Ge49": 0.14, "S73": 0.06, "F85": -0.27, "H86": 0.06}, "gap_eV": {"r²SCAN+rVV10": 1.29, "HSE06-D3(BJ)": 1.66}, "dipole_e_Å": -0.17}, {"state": "the path's end", "is": "a minimum", "energy_eV": -0.14, "lengths_Å": {"Ge49–F85": 1.78, "S73–H86": 1.34, "F85–H86": 2.48, "Ge49–S73": 3.97}, "stiff_vibrations_per_cm": [2106, 2677, 2693], "bonded_neighbours_Å": {"Ge49": "F85 1.78, Ge42 2.45, Ge41 2.47, Ge52 2.50", "S73": "H86 1.34, H74 1.34", "F85": "Ge49 1.78", "H86": "S73 1.34"}, "hirshfeld_charges_e": {"Ge49": 0.18, "S73": -0.06, "F85": -0.24, "H86": 0.04}, "gap_eV": {"r²SCAN+rVV10": 1.39, "HSE06-D3(BJ)": 1.75}, "dipole_e_Å": -0.42}, {"state": "the surface after the step", "is": "a minimum", "lengths_Å": {"Ge49–F85": 1.77}, "stiff_vibrations_per_cm": [2103], "bonded_neighbours_Å": {"Ge49": "F85 1.77, Ge42 2.45, Ge41 2.46, Ge52 2.51", "F85": "Ge49 1.77"}, "hirshfeld_charges_e": {"Ge49": 0.18, "F85": -0.25}, "gap_eV": {"r²SCAN+rVV10": 1.39, "HSE06-D3(BJ)": 1.75}, "band_edges_from_the_vacuum_eV": {"r²SCAN+rVV10": {"highest_filled": -5.46, "lowest_empty": -4.07}, "HSE06-D3(BJ)": {"highest_filled": -5.69, "lowest_empty": -3.93}}, "dipole_e_Å": -0.42}, {"state": "the leaving gas", "is": "a molecule of H₂S", "lengths_Å": {"S73–H86": 1.34}, "stiff_vibrations_per_cm": [2692, 2706], "bonded_neighbours_Å": {"S73": "H74 1.34, H86 1.34", "H86": "S73 1.34"}, "hirshfeld_charges_e": {"S73": -0.1, "H86": 0.05}, "homo_lumo_gap_eV": {"r²SCAN+rVV10": 6.16, "HSE06-D3(BJ)": 6.45}}]}, "structures": {"about": "Positions in Å of the reacting groups and the atoms that hold them, with the vacuum along +z. The minima and saddles are r²SCAN+rVV10's. The slab is periodic in its plane, so two bonded atoms may be printed a cell apart.", "the path's start": "Ge41 4.31 4.16 13.99; Ge42 7.16 7.01 14.04; Ge49 6.19 5.10 15.24; Ge52 7.97 3.32 15.31; S73 5.61 5.78 17.34; H74 5.11 4.59 17.71; F85 8.56 5.49 17.89; H86 7.61 5.51 17.85", "the saddle": "Ge41 4.36 4.20 14.05; Ge42 7.16 7.04 14.02; Ge49 6.33 5.14 15.31; Ge52 8.00 3.26 15.32; S73 4.96 5.97 17.29; H74 4.65 4.73 17.74; F85 7.65 5.70 16.91; H86 6.31 5.93 17.64", "the path's end": "Ge41 4.30 4.18 14.12; Ge42 7.16 7.01 13.97; Ge49 6.30 5.09 15.23; Ge52 8.03 3.29 15.28; S73 3.10 6.14 17.34; H74 3.89 5.18 17.85; F85 6.16 5.60 16.94; H86 4.13 6.99 17.24"}, "run_times": ["search for the step's paths with the learned potential PET-MAD and D3(BJ) (86 atoms): 765 s on 16 vCPUs (AMD EPYC).", "starts for a second search with the learned potential PET-MAD and D3(BJ) (86 atoms): 278 s on 8 vCPUs (AMD EPYC).", "searches for saddles and their ends with a learned potential, and not DFT (86 atoms): 173 s on one shared H100.", "single points on a second search's paths with the learned potential PET-MAD and D3(BJ) (86 atoms): 63 s on 4 vCPUs (Intel Xeon).", "search for the lowest product with the learned potential PET-MAD and D3(BJ) (86 atoms): 147 s on 16 vCPUs (AMD EPYC).", "first guesses at the step's saddles with the learned potential PET-MAD and D3(BJ) (86 atoms): 224 s on 16 vCPUs (AMD EPYC).", "relaxations with a learned potential, and not DFT (83 atoms): 14 s on one shared H100.", "checks of the proposed structures with the learned potential PET-MAD and D3(BJ) (86 atoms): 22 s on 8 vCPUs (AMD EPYC).", "single points of a molecule or a capped cluster in HSE06-D3(BJ), ωB97M-V, r²SCAN+rVV10, in a triple-zeta basis, in PySCF, 7 runs (2 to 17 atoms): 8 to 147 s each on 8 vCPUs (AMD EPYC, Intel Xeon).", "CCSD(T) of a molecule or a capped cluster in a triple-zeta basis, with MP2 in a quadruple-zeta one, in PySCF, 5 runs (14 to 17 atoms): 359 to 1,710 s each on 16 vCPUs (AMD EPYC, Intel Xeon).", "CCSD(T) of a molecule or a capped cluster in a triple-zeta basis, with MP2 in a quadruple-zeta one, in PySCF, 2 runs (2 to 3 atoms): 7 to 10 s each on 8 vCPUs (AMD EPYC, Intel Xeon)."]}